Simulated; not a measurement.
{"formula": "Mg2Pd4Ag3", "space_group": "C2/m", "property": "electric field gradients and quadrupole couplings", "method": {"name": "r²SCAN", "program": "our DFT code", "known_error": "In our tests on 74 crystals, 83 quadrupole couplings of various elements lay typically 10% from the measured ones, and within 25% four times in five, though small ones can be far off."}, "notes": ["The gradients are for atoms at rest. Vzz is the tensor's principal value of largest size. A coupling is the size of eQVzz/h, for the isotope's tabulated quadrupole moment Q (Stone, IAEA, INDC(NDS)-0833, 2021). A site's number counts its element's sites in the structure's order."], "caution": "Some of these results are doubtful; see the notes after them.", "values": {"sites": {"Mg": {"Vzz_1e21_V_per_m2": -0.46, "asymmetry": 0.88, "Vzz_axis": "at 48° to its shortest bond (to Pd)", "isotope": "25Mg", "quadrupole_coupling_size_MHz": 2.2, "highest_NQR_line_MHz": 0.593}, "Pd1": {"Vzz_1e21_V_per_m2": -3.1, "asymmetry": 0.98, "isotope": "105Pd", "quadrupole_coupling_size_MHz": 49.5, "highest_NQR_line_MHz": 13.2}, "Pd2": {"Vzz_1e21_V_per_m2": 5.62, "asymmetry": 0.06, "isotope": "105Pd", "quadrupole_coupling_size_MHz": 89.6, "highest_NQR_line_MHz": 26.9}, "Ag1": {"Vzz_1e21_V_per_m2": -5.45, "asymmetry": 0.3}, "Ag2": {"Vzz_1e21_V_per_m2": -1.77, "asymmetry": 0.92}}}, "structure": {"cell": {"a": 8.716, "b": 4.056, "c": 8.461, "beta": 105.46}, "sites": [["Mg", "4i", 0.3314, 0, 0.7862], ["Pd", "4i", 0.003, 0, 0.332], ["Pd", "4i", 0.3346, 0, 0.113], ["Ag", "2a", 0, 0, 0], ["Ag", "4i", 0.336, 0, 0.4456]], "relaxed_in": "r²SCAN", "starting_structure": "a calculated one from the Alexandria database"}, "ground_state": {"method": "r²SCAN", "program": "our DFT code", "energy_above_hull_meV_per_atom": 34, "magnetic_order": "none"}, "notes_on_the_results": {"notes": ["The gradient at Pd1 and Pd2 is what is left of large parts that cancel. In our repeats of gradients over 0.3 × 10²¹ V/m² that passed our other checks, our DFT code's and VASP's sizes differed by over a quarter at 3 of 36 sites of Pd and 12 of 55 of Pt.", "At Pd1, Pd2, Ag1 and Ag2, a coarser mesh of k-points may change the gradient by up to a quarter, or by 0.04 × 10²¹ V/m² where it is small.", "Where the asymmetry is near 1, Vzz's sign and axis say little."]}, "run_times": {"this_property": ["Our DFT code, r²SCAN single point with electric field gradients, 2 runs (9 atoms): 26 s (1,296 k-points) and 43 s (2,800 k-points) on 16 vCPUs (Intel Xeon)."]}}